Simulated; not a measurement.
{"formula": "MgZn2S3", "space_group": "Cmc2_1", "property": "second-order optical susceptibility", "method": {"name": "r²SCAN perturbation theory to third order, for the electrons at low frequency with the ions held", "program": "The DFT code, with our own scripts for the figures over directions", "known_error": "In our tests on 17 crystals with gaps over 1.5 eV in r²SCAN, a main entry was typically 15% from the one measured with infrared light and at worst 3 times it, in NaNO₂, and small entries were far rougher."}, "notes": ["The response has local fields but no excitons, and keeps r²SCAN's own gap, which is about 3.2 eV on its k-mesh, though a mesh can miss the band edges.", "d is half of χ⁽²⁾, in Voigt's notation with x, y and z along a, b and c. Symmetry, and Kleinman's at low frequency, gives the entries that aren't listed, and all change sign in the inverted crystal.", "A powder's d is Kurtz and Perry's root mean square over orientations, which ignores phase matching. The largest d is a size, without its sign.", "Miller's ratio is the powder's d over the cube of the mean linear susceptibility.", "The remaining notes are on the crystal's structure and ground state.", "The gap in r²SCAN is typically 20 to 30% too narrow, by our tests."], "structure": {"cell": {"a": 11.644, "b": 6.723, "c": 6.317}, "sites": [["Mg", "4a", 0, 0.1704, 0], ["Zn", "8b", 0.1686, 0.3349, 0.4986], ["S", "4a", 0, 0.1779, 0.6125], ["S", "8b", 0.1726, 0.3394, 0.1278]], "relaxed_in": "r²SCAN", "starting_structure": "a calculated one from the Alexandria database"}, "values": {"powder_d_pm_per_V": 3.04, "largest_d_with_pump_and_harmonic_polarised_alike_pm_per_V": 6.11, "light_polarised_for_that_d": "along c", "d_pm_per_V": {"d33": -6.11, "d32": 2.68, "d31": 2.45}, "refractive_indices_for_light_polarised": {"along a": 2.175, "along b": 2.175, "along c": 2.2}, "miller_ratio_pm_per_V": 0.057}, "ground_state": {"method": "r²SCAN", "program": "dft", "energy_above_hull_meV_per_atom": 17, "magnetic_order": "none"}, "run_times": {"this_property": ["r²SCAN DFPT Raman tensors and χ⁽²⁾ with their ground state (12 atoms, 3×3×3 k-mesh, 6×6×6 k-mesh for the density and further k-points of its own for the field's response): 2.1 min on 16 vCPUs (AMD EPYC)."]}}